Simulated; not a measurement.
{"material": "amorphous Ti₅₀Si₂₄La₁₃Nb₁₃ oxide", "nominal_atomic_percent": {"La": 4.33, "Nb": 4.33, "O": 66.67, "Si": 8.0, "Ti": 16.67}, "how_its_cells_were_made": "The learned potential PET-MAD-S 1.6 cooled 6 melts of about 100 atoms (starting temperature 3100 to 3900 K) at 67 to 87 K/ps, with its pressure corrected to DFT's, to 45% of their starting temperature, and then to 300 K in a few ps. VASP, in r²SCAN+rVV10 without spin, then relaxed each glass's atoms and volume at 0 K. Springs kept the hot anions from pairing. So fast a quench leaves more disorder than a real glass has, and the composition may really crystallise or unmix.", "cells": 6, "density": {"method": "The volume that VASP's r²SCAN+rVV10 gave after the learned potential's quench.", "known_error": "It was 4% from the measured density (root mean square) in 45 oxide glasses and dense films.", "g_per_cm3": 4.05}, "thermal_conductivity": {"method": "Calculated by the harmonic theory of Allen and Feldman, in r²SCAN+rVV10 without spin, by our plane-wave PAW DFT code. That relaxed each cell's atoms again at its volume, to 0.003 eV/Å, and found its force constants by perturbation theory, at 500 eV and Γ. They were interpolated to 4×4×4 wavevectors, with the long-ranged forces of the Born charges. A mode's diffusivity sums its couplings to the others by the heat flux, and we gave that sum's delta function a Gaussian's standard deviation of 1.2 to 1.3 meV, which is four spacings of the lower half of the modes. The modes have Bose–Einstein statistics, and the structure is frozen at every temperature. Anharmonicity, the long free paths of sound waves, any electrons' heat and a film's interfaces are left out.", "known_error": "It usually reads low, and it failed its check on films. For about 55 bulk oxide glasses at room temperature, it gave a median 0.8 of the measured value, and 0.65 to 1.1 for eight in ten. About a quarter of those were measured as diffusivities, which we multiplied by our own heat capacities. For 19 oxide and nitride films the median was 0.8 too, but that range was 0.5 to 1.6, and it predicted the changes between one laboratory's films no better than assuming none. In–Zn and In–Ga–Zn oxides read 0.45 to 0.75, and no oxide of Hf or Zr could be checked. Other temperatures are nearly unchecked, and the cold values can be much lower still, as Si₃N₄'s was at 100 K.", "numerical_tests": "In tests on three to fourteen oxide cells each, other k-points, a higher cutoff or HSE06 moved the value at 300 K by under 2%. Twice the atoms moved Al₂O₃'s by 2%, and SiO₂'s by −1 ± 8%. VASP's force constants, with our own sum, agreed within 3% in two cells.", "cautions": ["Some of these results are doubtful; see the notes after them."], "at_300_k_w_per_m_k": 0.88, "its_standard_error_over_the_cells": 0.01, "by_cell_at_300_k_w_per_m_k": {"1": 0.917, "2": 0.851, "3": 0.833, "4": 0.866, "5": 0.888, "6": 0.925}, "thermal_diffusivity_at_300_k_mm2_per_s": 0.383, "by_temperature_w_per_m_k": {"100 K": 0.421, "150 K": 0.594, "200 K": 0.72, "250 K": 0.812, "300 K": 0.88, "400 K": 0.969, "500 K": 1.02, "600 K": 1.05}, "notes_on_the_results": {"cautions": ["In cells 1 and 5, some interpolated modes away from Γ are imaginary, and are left out."]}}, "minimum_thermal_conductivity": {"method": "Cahill and Pohl's formula, for comparison, with the speeds of sound from Voigt's averages of VASP's r²SCAN+rVV10 elastic constants. For those a learned potential proposed how the ions follow a strain.", "known_error": "For about 75 oxides and nitrides, the value at 300 K was a median 1.0 times the measured one, and 0.7 to 1.6 for eight in ten. Such cells' Young's moduli average about a fifth under the measured ones, so the speeds are probably a tenth low.", "longitudinal_and_transverse_speeds_km_per_s": [5.63, 2.92], "at_300_k_w_per_m_k": 1.0, "at_high_temperature_w_per_m_k": 1.2}, "thermodynamics": {"method": "Our harmonic sums over the same r²SCAN+rVV10 modes of our DFT code, at constant volume.", "known_error": "They weren't checked against measurements. They leave out anharmonicity, expansion, the glass transition and the configurational entropy.", "heat_capacity_j_per_g_k": {"100 K": 0.218, "150 K": 0.339, "200 K": 0.436, "250 K": 0.511, "300 K": 0.568, "400 K": 0.646, "500 K": 0.693, "600 K": 0.723}, "vibrational_entropy_at_300_k_j_per_k_and_mole_of_atoms": 17.6, "zero_point_energy_mev_per_atom": 79.1}, "vibrations": {"method": "Our sums over the same harmonic r²SCAN+rVV10 modes and Allen–Feldman diffusivities of our DFT code, with the cells pooled. A participation ratio is 1 where all atoms share a mode's energy equally.", "known_error": "They weren't checked against measurements. In four cells of various glasses, VASP's wavenumbers agreed within about 5 cm⁻¹ (root mean square). So small a cell describes the lowest band poorly, and overstates a localised mode's participation ratio.", "columns": ["per cent of the modes", "their mean diffusivity in mm²/s", "per cent of the conductivity at 300 K", "their mean participation ratio at Γ", "per cent of the infrared intensity at Γ, by the Born charges of every cell"], "by_wavenumber_per_cm": {"0 to 100": [7.0, 0.679, 17.6, 0.21, 0.8], "100 to 200": [15.5, 0.46, 25.3, 0.4, 4.7], "200 to 300": [16.6, 0.377, 20.7, 0.45, 10.8], "300 to 400": [14.8, 0.326, 14.3, 0.42, 15.0], "400 to 500": [12.3, 0.281, 8.8, 0.38, 14.1], "500 to 600": [9.8, 0.267, 5.6, 0.32, 13.2], "600 to 700": [6.9, 0.287, 3.5, 0.28, 12.4], "700 to 800": [4.9, 0.281, 1.9, 0.2, 9.0], "800 to 900": [4.4, 0.223, 1.1, 0.15, 7.7], "900 to 1000": [4.9, 0.205, 0.8, 0.13, 7.6], "1000 to 1100": [2.5, 0.216, 0.3, 0.08, 4.0], "1100 to 1200": [0.3, 0.086, 0.0, 0.05, 0.6]}}, "dielectric_response": {"method": "Perturbation theory in r²SCAN+rVV10 by our DFT code, on a shifted 2×2×2 mesh, with the ions' part from the harmonic modes at Γ. One soft mode can dominate that part in a cell, so these are medians over every cell.", "known_error": "These weren't themselves checked against measurements. In 356 oxide cells both constants were a median 2% above those of a method in VASP, whose static constant erred by about 25% against measured oxides. That one was 1.6 to 1.8 times too high for five of nine films with much La or Zr, and only 0.4 to 0.6 of the four highest measured constants, those of Nb₂O₅, SrTa₂O₆, LaLuO₃ and a bismuth borate.", "electronic_dielectric_constant": 4.32, "static_dielectric_constant": 21.1, "mean_born_charges_e": {"La": 4.47, "Nb": 5.98, "O": -2.35, "Si": 3.87, "Ti": 4.87}}, "run_times": ["r²SCAN+rVV10 relaxation, perturbation theory with a field and Allen–Feldman sums in our DFT code, 6 runs (99 to 102 atoms): 379 to 943 s each on 16 vCPUs (AMD EPYC, Intel Xeon)."]}